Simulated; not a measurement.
{"fragment": "C2H2", "formula": "C2H2", "face": "IrSi(011)", "about": "Part of a network of reactions for the thermal atomic layer deposition of IrSi on itself. The slab was cut from the crystal at rev-vdW-DF2's lattice (a = 5.556, b = 3.295, c = 6.265 Å), and is 7.4 Å thick, with its lowest 50% of atoms held and Si outermost. In rev-vdW-DF2 it had the lowest surface energy, by only 1 to 3%, of 38 endings of 9 low-index faces that aren't polar, each in its smallest cell, at chemical potentials midway between those of the film's equilibria with its two neighbouring solids. In rev-vdW-DF2's tests of this slab with Cl, CO and an adatom, a finer k-mesh than the energies' moved an energy of adsorption by up to 0.03 eV (1.6%), and more held layers by 0.07 eV (4.1%), where the percentages are of those energies' mean size.", "method": "Plane-wave PAW DFT. rev-vdW-DF2 made the structures and vibrations, from starts that learned potentials proposed, and r²SCAN+rVV10, optB88-vdW and RPBE are single points on those structures. optB88-vdW is close kin to rev-vdW-DF2, so their agreement shows little, and RPBE has no dispersion, so it binds large fragments too weakly. A star marks what is adsorbed. Each fragment is alone in its cell on a clean face, where a film that grows is crowded and rough. Energies are electronic, with no zero-point energy unless they say so. The slab is Ir48Si48, with its lowest 48 atoms held, in a cell of 1.57 nm² by 22.5 Å, with a dipole correction. Its k-mesh is 2×2 shifted for structures and 2×2 shifted for energies, which are extrapolated from a Gaussian smearing of 0.2 eV. Each energy had a search for lower electronic states. rev-vdW-DF2's also tested for a magnet, and the other methods have spin only where it found one. Free molecules and solids were relaxed in rev-vdW-DF2 too, in cells and meshes of their own, and each method has one cutoff for them and the slab. Atoms count as bonded within 1.22 times the sum of their covalent radii plus 0.1 Å, and hollows of different stacking aren't told apart. Wavenumbers are with the slab held still, so by the reduced mass the stretch of a bond to one of its atoms is too low, by up to about half where that atom is much the lighter.", "search": "The learned potential PET-MAD relaxed 40 starts, which were made by docking it at random sites. It then tried 16 changes to the lowest. Another learned potential relaxed 96 more starts. DFT relaxed 5 of the proposed structures.", "known_errors": ["Against 9 binding energies of H, O and small molecules on Ru, Rh and Ir, derived from measurements, the mean absolute error was 0.33 eV (29% of the mean size) in rev-vdW-DF2, 0.49 (43%) in r²SCAN+rVV10, 0.33 (29%) in optB88-vdW and 0.29 (25%) in RPBE. In rev-vdW-DF2, all of them were too strong. RPBE's error is mostly that of NH₃ and two alkanes, which it binds too weakly or not at all. In rev-vdW-DF2, 7 differences between them of over 0.2 eV (0.61 on average) were 25% off, and 100% had the right sign. So rev-vdW-DF2 missed our pass mark (0.2 eV and 25%, with differences under 50% off and 85% right in sign). Trends between faces are barely tested. No measured case had a halogen, a precursor or a large ligand, or was on Mo or a compound.", "A random 75 early fragments were searched again, about three times as hard and from another seed. In rev-vdW-DF2 that found a state over 0.1 eV lower (3% of a mean formation energy) in 6 of them, by at most 0.8 eV. The larger ones among them had had about 50 to 65 starts on PET-MAD, where later ones have 112."], "adsorption_energy_eV": {"reaction": "C2H2(g) → C2H2*", "rev-vdW-DF2": -2.25, "r²SCAN+rVV10": -2.6, "optB88-vdW": -2.11, "RPBE": -1.58, "range": "1.02 eV, 48% of their mean size (0.49 eV without RPBE)", "signs": "agree"}, "formation_energy_eV": {"reaction": "2 CH4(g) → C2H2* + 3 H2(g)", "rev-vdW-DF2": 2.26, "r²SCAN+rVV10": 2.31, "optB88-vdW": 2.32, "RPBE": 2.96, "range": "0.70 eV, 28% of their mean size (0.06 eV without RPBE)", "signs": "agree"}, "desorption": {"about": "Whole, by detailed balance with an ideal gas, assuming that every collision sticks with no barrier, on 15 sites a nm². It may react sooner. The adsorbate's atoms vibrate harmonically on a rigid slab, with imaginary modes and those under 50 cm⁻¹ raised to that, which understates the entropy of what is loosely bound.", "°C": [200, 300, 400], "rev-vdW-DF2_zero_point_change_on_adsorbing_eV": 0.12, "free_energy_of_adsorption_at_10_Pa_eV": {"rev-vdW-DF2": [-0.93, -0.66, -0.4], "r²SCAN+rVV10": [-1.28, -1.01, -0.75], "optB88-vdW": [-0.79, -0.53, -0.26], "RPBE": [-0.26, 0.01, 0.27]}, "log10_rate_constant_per_s": {"rev-vdW-DF2": [-5.7, -1.7, 1.2], "r²SCAN+rVV10": [-9.4, -4.7, -1.5], "optB88-vdW": [-4.2, -0.5, 2.2], "RPBE": [1.4, 4.2, 6.2], "range": [10.8, 8.9, 7.7], "range_without_RPBE": [5.2, 4.2, 3.7]}}, "in_rev-vdW-DF2": {"bonded": "C to 1 Ir and 1 Si (×2)", "bonds_to_the_slab_Å": {"C1–Si(s)": [1.89], "C1–Ir(s)": [2.29], "C3–Si(s)": [1.88], "C3–Ir(s)": [2.26]}, "own_bonds_Å": {"C1–H2": 1.1, "C1–C3": 1.42, "C3–H4": 1.1}, "bader_charge_e": -1.34, "bader_charges_e": {"C1": -0.7, "H2": 0.05, "C3": -0.74, "H4": 0.05}, "work_function_eV": {"clean": 4.95, "with_it": 4.83}, "d_band_centre_of_the_bonded_atoms_when_clean_eV": -2.08, "largest_move_of_a_slab_atom_Å": 0.27, "wavenumbers_cm-1": "244 373 398 516 630 817 921 1059 1221 1227 2987 3005", "poses_and_their_eV_above_it_on_the_structures_mesh": [["C to 1 Ir and 1 Si (×2)", 0.0], ["C to 1 Ir and 1 Si (×2)", 0.24], ["C to 1 Si; C to 1 Ir and 1 Si", 0.31], ["C to 1 Ir and 1 Si; C to 2 Ir", 0.33]], "structure_Å": "C1 0.00 0.00 1.29; H2 0.94 0.17 1.83; C3 -0.47 -1.34 1.25; H4 0.16 -2.10 1.73; Ir(s) 0.10 -0.78 -0.86; Si(s) -0.71 1.36 0.19; Si(s) -1.91 -1.90 0.19"}, "run_times": ["a search for a fragment's poses with the learned potential PET-MAD (100 atoms): 141 s on 16 vCPUs (AMD EPYC).", "relaxations with a learned potential, and not DFT (100 atoms): 10 s on one shared H100.", "rev-vdW-DF2 relaxation of a slab, 6 runs (96 to 100 atoms): 55 to 571 s each on 16 vCPUs (AMD EPYC, Intel Xeon).", "rev-vdW-DF2 single point on a slab, with a search for lower electronic states, 3 runs (96 to 100 atoms): 24 to 1,748 s each on 16 vCPUs (AMD EPYC, Intel Xeon).", "r²SCAN+rVV10 single point on a slab, with a search for lower electronic states, 2 runs (96 to 100 atoms): 126 to 226 s each on 16 vCPUs (AMD EPYC, Intel Xeon).", "optB88-vdW single point on a slab, with a search for lower electronic states, 2 runs (96 to 100 atoms): 24 to 35 s each on 16 vCPUs (AMD EPYC).", "RPBE single point on a slab, with a search for lower electronic states, 2 runs (96 to 100 atoms): 22 to 25 s each on 16 vCPUs (AMD EPYC).", "rev-vdW-DF2 force constants of an adsorbate by finite differences in the DFT code (100 atoms): 374 s on 16 vCPUs (AMD EPYC)."]}